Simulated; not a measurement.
{"formula": "Mn5GaSe8", "space_group": "F-43m", "property": "band gap", "method": {"name": "HSE06, without phonons or spin–orbit coupling", "program": "dft"}, "notes": ["HSE06 exaggerates a metal's splitting of the spins, and can make a half-metal of one that really has no such gap, or no moments.", "The calculation keeps the crystal's symmetry, so it could miss a gap that needs orbitals or charges to order, or atoms to pair.", "The remaining notes are on the crystal's structure and ground state.", "Without a U, r²SCAN can turn an insulating sulfide or selenide with moments into a metal, as r²SCAN did GaV₄S₈ in our tests, though most such metals had no gap in HSE06 either.", "r²SCAN can give a metal moments that are too large, or that the real one lacks, and can choose the wrong order.", "r²SCAN's large moments on Mn made several metals' volumes over 5% too large in our tests."], "caution": "Some of these results are doubtful; see the notes after them.", "structure": {"cell": {"a": 10.746}, "sites": [["Mn", "4a", 0, 0, 0], ["Mn", "16e", 0.6279, 0.6279, 0.6279], ["Ga", "4c", 0.25, 0.25, 0.25], ["Se", "16e", 0.3824, 0.3824, 0.3824], ["Se", "16e", 0.8667, 0.8667, 0.8667]], "relaxed_in": "r²SCAN", "starting_structure": "a calculated one from the Alexandria database"}, "values": {"band_gap_eV": 0.0, "gap_of_one_spin_eV": 0.72}, "ground_state": {"method": "r²SCAN", "program": "dft", "energy_above_hull_meV_per_atom": 32, "band_gap_eV": 0.0, "magnetic_order": "ferrimagnetic"}, "notes_on_the_results": {"notes": ["It is a half-metal in HSE06: the minority spin has a gap of 0.72 eV, with the Fermi level about 0.4 eV above the gap's lower edge.", "In r²SCAN it isn't a half-metal.", "The remaining notes are on the crystal's structure and ground state.", "The Mn ions lie on a symmetry axis and, by a rough count from the net moment, may have their d level partly filled, and no run started from a Jahn–Teller distortion that alternates from ion to ion. So r²SCAN could have missed a gap that needs such a distortion, or an order of the orbitals or charges."], "on_the_method": {"known_error": "In our tests HSE06 and r²SCAN disagreed on which magnets are half-metals, as on Co₂MnSi and Co₂FeSi, and we have no test of one spin's gap against measurement."}}, "run_times": {"this_property": ["HSE06 single point with band energies (14 atoms, 4×4×4 k-mesh, bands at 2 k-points, spin-polarised): 3.6 min on 16 vCPUs (AMD EPYC).", "HSE06 single point with band energies (14 atoms, 4×4×4 k-mesh, bands at 2 k-points, spin-polarised): 2.3 min on 32 vCPUs (Intel Xeon).", "PBEsol+U single point, 2 runs (14 atoms, 2×2×2 k-mesh, spin-polarised): 11 to 12 s each on 4 vCPUs.", "PBEsol+U search for the lowest filling of the orbitals (14 atoms, 2×2×2 k-mesh, spin-polarised, light settings): 17 s on 4 vCPUs (AMD EPYC).", "Together these used 2.3 vCPU-hours."]}}